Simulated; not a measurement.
{"formula": "Sr2ZnRhO6", "space_group": "I4/m", "property": "magnetic ordering temperature, exchange couplings and magnons", "method": {"name": "r²SCAN linear response, with a classical Monte Carlo", "program": "The DFT code and UppASD 6.0.2", "known_error": "On insulators it came within a fifth of the measured ordering temperature for 10 of 16 in our first test, but within a quarter for only 3 of 11 in a second, where it gave 0.5 to 5 times the measured one."}, "notes": ["The spins are turned slightly, with all the electrons free to relax, and the energy is mapped on E = −Σ J e·e over pairs of unit vectors, so a positive J favours parallel spins.", "The magnons are from linear spin-wave theory without anisotropy.", "The response is on a k-mesh of 108 points, with 212 empty bands and a smearing of 0.05 eV.", "Moments on 4d and 5d elements, here Rh, often shrink when they're turned far, which this model leaves out. Of the insulators on which we first tested this response against measurement, only one had such spins.", "The Curie–Weiss temperature is much rougher than an ordering temperature, and can have the wrong sign where couplings compete.", "A coupling's neighbours are the number of such pairs that an atom of its first site has, on average.", "With the same couplings, quantum spins S would have mean-field and Curie–Weiss temperatures (S + 1)/S times as large as these classical ones.", "An element's sites are numbered as they come in the structure.", "The remaining notes are on the crystal's structure and ground state.", "r²SCAN can choose the wrong magnetic order, or give one to a crystal that really has none."], "caution": "Some of these results are doubtful; see the notes after them.", "structure": {"cell": {"a": 5.522, "c": 8.014}, "sites": [["Sr", "4d", 0, 0.5, 0.25], ["Zn", "2a", 0, 0, 0], ["Rh", "2b", 0, 0, 0.5], ["O", "4e", 0, 0, 0.2591], ["O", "8h", 0.2153, 0.2998, 0]], "relaxed_in": "r²SCAN", "starting_structure": "a calculated one from the Open Quantum Materials Database"}, "values": {"neel_temperature_K": 45, "mean_field_temperature_K": 75, "curie_weiss_temperature_K": -157, "model_keeps_the_order": true, "magnon_bandwidth_meV": 22, "fastest_magnon_speed_km_per_s": 13, "slowest_magnon_speed_km_per_s": 5.3, "mean_spins_with_what_they_induce_μB": {"Rh": 2.88}, "chief_couplings": [{"pair": "Rh–Rh", "distance_Å": 5.52, "neighbours": 4, "spins": "parallel", "J_meV": -3.28}, {"pair": "Rh–Rh", "distance_Å": 5.59, "neighbours": 8, "spins": "opposed", "J_meV": -3.73}, {"pair": "Rh–Rh", "distance_Å": 7.81, "neighbours": 4, "spins": "parallel", "J_meV": 0.56}, {"pair": "Rh–Rh", "distance_Å": 8.01, "neighbours": 2, "spins": "parallel", "J_meV": 0.32}]}, "ground_state": {"method": "r²SCAN", "program": "dft", "energy_above_hull_meV_per_atom": 0, "magnetic_order": "antiferromagnetic"}, "notes_on_the_results": {"notes": ["In this calculation it is an insulator, with a gap of 0.51 eV. That is judged on a k-mesh, between whose points so narrow a gap may close. The moments on O2 (0.19 μB) and O1 (0.15 μB) count as induced, and not as spins.", "All of one atom's couplings add up to: Rh +19.4 meV. In such a sum each counts as positive where it favours this order. The model fades them out between 7 and 14 Å, and each sum is of the faded ones, though the chief couplings are given whole. In the model, parallel spins lie 30 meV per spin above this order, with the structure held.", "In the model this order is stable against every small turn, so no spiral, canting or other order lies lower.", "Couplings that oppose this order cancel 41% of those that favour it. The Monte Carlo's figure is sensitive to errors in that share.", "In our tests this response put near neighbours' couplings up to about 4 meV too far in favour of the order that it started from. With couplings as weak as these, that can decide whether the order is stable, and raise its temperature and its magnons' energies and speeds.", "The remaining notes are on the crystal's structure and ground state.", "The crystal's relaxation began in space group P-1 with 10 atoms in the primitive cell, and ended within 0.03 Å of the higher symmetry of space group I4/m.", "Without a U, the gap in r²SCAN of a compound with moments on an open d shell can be several times too narrow.", "The ground state leaves out spin–orbit coupling, which is strong on Rh, and can change or remove the moments, and with them the order and any gap."]}, "run_times": {"this_property": ["r²SCAN single point (20 atoms, 64 k-points, spin-polarised, light settings): 13 s on 16 vCPUs (Intel Xeon).", "r²SCAN single point with exchange couplings (20 atoms, 108 k-points, spin-polarised): 11 min on 16 vCPUs (Intel Xeon).", "UppASD, classical Heisenberg Monte Carlo temperature scan with the model's ground state and spin waves (2 spins and 86 couplings per cell, supercells of some thousands of spins): 17 s on 16 vCPUs (Intel Xeon).", "Together these used 3.1 vCPU-hours."]}}